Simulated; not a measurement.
{"formula": "KMn2InCl8", "space_group": "C2/m", "property": "refractive index and optical absorption", "method": {"name": "r²SCAN+U+rVV10 by independent particles, moved to HSE06's gap, without excitons, local fields, phonons or spin–orbit coupling", "program": "dft", "known_error": "We have no test on magnets, and in our tests on 54 other crystals with direct gaps over 1.2 eV, it missed the refractive index measured below the gap by 3% on average."}, "notes": ["In a magnet one shift for all transitions is crude, and those within an ion's own shell, which colour many such crystals, are missing.", "Spin–orbit coupling, which is left out, may change the gap and this spectrum.", "The onsets share the error of HSE06's gap. We have no test on such magnets, and in our tests on 44 magnetic insulators of 3d metals HSE06 missed the measured gap by 0.7 eV on average.", "The remaining notes are on the crystal's structure and ground state.", "In our tests on five chlorides and bromides, the gap in r²SCAN with a U was up to 1.5 eV too narrow.", "r²SCAN+U+rVV10 can choose the wrong magnetic order, or give one to a crystal that really has none."], "structure": {"cell": {"a": 9.421, "b": 7.968, "c": 8.599, "beta": 102.66}, "sites": [["K", "2a", 0, 0, 0], ["Mn", "4i", 0.4483, 0, 0.773], ["In", "2c", 0, 0, 0.5], ["Cl", "4i", 0.2682, 0, 0.514], ["Cl", "4i", 0.3249, 0, 0.9896], ["Cl", "8j", 0.0391, 0.2207, 0.7189]], "relaxed_in": "r²SCAN+U+rVV10 (U = 1.7 eV on Mn)", "starting_structure": "a calculated one from the Alexandria database"}, "values": {"refractive_index_at_long_wavelengths": 1.77, "electronic_permittivity": 3.14, "refractive_index_at_589_nm": 1.81, "refractive_index_at_589_nm_by_polarisation": {"at 16° from a": 1.78, "along b": 1.81, "at 28° from c": 1.83}, "birefringence_at_long_wavelengths": 0.041, "birefringence_at_589_nm": 0.047, "abbe_number": 30, "onset_of_direct_absorption_at_1_per_μm_eV": 4.15, "onset_above_band_gap_eV": 0.35, "onset_of_direct_absorption_at_10_per_μm_eV": 4.79, "direct_absorption_at_589_nm_per_μm": 0, "efficiency_of_an_ideal_solar_cell_0.5_μm_thick_by_direct_absorption_percent": 0.0}, "ground_state": {"method": "r²SCAN+U+rVV10", "program": "dft", "energy_above_hull_meV_per_atom": 77, "magnetic_order": "antiferromagnetic"}, "notes_on_the_results": {"notes": ["Every transition is moved up by 0.75 eV, which makes the least direct gap 3.80 eV, as in HSE06. That is also its band gap.", "The transition across r²SCAN+U+rVV10's least direct gap is forbidden or nearly so: its Kane energy 2|p|²/m is under 0.01 eV. The first transition at that point whose mean Kane energy is 1 eV or more lies 0.67 eV higher.", "Direct absorption that is under 1 per μm, but can still matter in a thick piece, begins at the least direct gap of 3.80 eV.", "The polarisations' onsets lie close together: their spread, from where one reaches 1 per μm to where all do, is 0.06 eV.", "Up to 11 eV, the mean ε₂, smoothed by 0.1 eV, has peaks of 1.0 at 5.1 eV and 2.7 at 7.7 eV."]}, "run_times": {"this_property": ["HSE06 single point with band energies (24 atoms, 12 k-points, bands at 6 k-points, spin-polarised): 31 s on 32 vCPUs (AMD EPYC).", "r²SCAN+U+rVV10 single point with independent-particle optics (24 atoms, 72 k-points, 241 bands, k·p interpolation between the k-points, spin-polarised): 96 s on 16 vCPUs (AMD EPYC).", "r²SCAN+U+rVV10 single point with independent-particle optics (24 atoms, 72 k-points, 1 k-point for the optics, 69 empty bands, spin-polarised): 63 s on 16 vCPUs (AMD EPYC).", "Together these used 59 vCPU-minutes."]}}